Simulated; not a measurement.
{"formula": "CuSbS2", "space_group": "Pnma", "property": "point defect", "of": {"defect": "Cu vacancy"}, "method": {"name": "r²SCAN+rVV10 supercell at one k-point, searched from several starting structures in PBEsol, corrected for its size, and set against HSE06's band edges", "program": "VASP 6.6.1, with our DFT code for the band edges and the permittivity, and pydefect 0.10.1 for the correction", "known_error": "This sort of defect wasn't checked systematically, but donors' levels deeper than 0.1 eV were 0.4 eV from measured ones on average, and anion vacancies' 0.6 eV; formation energies were 0.5 eV off for Schottky and Frenkel pairs, nearly all in halides, and a like calculation of neutral oxygen vacancies was 0.8 eV off."}, "notes": ["Charges from +1 to −1 were calculated, in a supercell of 64 atoms whose images lie 9.7 Å apart. There, at one mean-value k-point, away from Γ, VASP relaxed six defect structures with PBEsol, and then, with r²SCAN+rVV10, the best at each charge that the defect held. A relaxation stops, often at its first step in the second functional, once it is predicted to gain under 4 meV more in the first or 8 meV in the second, and that gain is counted. One that runs out of steps may have up to 50 meV left. The size correction (after Kumagai and Oba) uses a static permittivity of 15 to 38 by axis.", "The remaining notes are on the crystal's structure and ground state.", "r²SCAN+rVV10 puts Cu's and Ag's filled d levels too high, so such a compound's gap is typically 0.6 to 1.1 eV too narrow, and can close."], "caution": "Some of these results are doubtful; see the notes after them.", "structure": {"cell": {"a": 6.045, "b": 3.772, "c": 14.41}, "sites": [["Cu", "4c", 0.2458, 0.25, 0.1736], ["Sb", "4c", 0.2738, 0.25, 0.9364], ["S", "4c", 0.1216, 0.25, 0.3224], ["S", "4c", 0.378, 0.25, 0.5986]], "relaxed_in": "r²SCAN+rVV10", "starting_structure": "a measured one from the Crystallography Open Database"}, "values": {"host_band_gap_eV": 1.62, "stable_charges": [0, -1], "further_charges_may_be_stable": true, "transition_levels": [{"charges": "0/-1", "above_valence_band_eV": null, "below_conduction_band_eV": null}], "formation_energy_with_fermi_level_at_valence_band_top_eV": {"0": null, "-1": 0.99}, "formation_energy_with_fermi_level_in_mid_gap_eV": 0.18, "growth_for_these_energies": {"favours_the_defect": "most", "chemical_potentials_from_elements_at_0_K_eV": {"Cu": -0.25}, "in_equilibrium_with": ["solid Sb₂S₃ from the Materials Project", "solid Cu₉Sb₄S₁₂ (structure by analogy)"]}}, "ground_state": {"method": "r²SCAN+rVV10", "program": "our DFT code", "energy_above_hull_meV_per_atom": 2, "magnetic_order": "none"}, "notes_on_the_results": {"notes": ["Aligned by the mean electrostatic potential, HSE06's valence-band top lies 0.56 eV below r²SCAN+rVV10's, and its conduction-band bottom 0.08 eV above r²SCAN+rVV10's, whose gap is 0.98 eV with the supercell's settings. These values leave out spin–orbit coupling, which hardly changes the ground state's gap. Unless it is said below, a deep level stays put while those edges move, so its depth changes by that edge's shift.", "The level (0/−1) isn't settled: at a charge of 0, no state was found that holds its hole, but with a calculated band mass of 4.8 free-electron masses that would be bound too tightly for a hydrogen-like model. It isn't known whether the defect can turn positive.", "At a charge of −1, its 4 nearest S (at first 2.27 to 2.30 Å away) move by under 0.05 Å on average.", "These energies put the crystal 2 meV per atom above its competing phases of other formulas, which is within the functional's error, so it is taken as level with them, which narrows the chemical potentials' range or fixes them.", "These further numbers aren't settled. With a calculated band mass of 4.8 free-electron masses, a hydrogen-like model would bind the hole at a charge of 0 by roughly 0.15 eV, though it doesn't hold for so tight an orbit.", "These numbers aren't settled, and are only for information. With the Fermi level at the valence-band top, the formation energy came out at 0.88 eV or less at a charge of 0. A bound isn't a run's energy, but that of the next charge with a weakly bound carrier added.", "With the Fermi level less than 0.63 eV below the conduction-band bottom its energy is below zero, so it would form until it had pushed the Fermi level back.", "The remaining notes are on the crystal's structure and ground state.", "Learned potentials relaxed some other structures of this formula and put them higher, and DFT didn't calculate them, so one may still be lower."]}, "run_times": {"this_property": ["Our DFT code, r²SCAN single point, 2 runs (16 atoms): 13 s (30 k-points) and 25 s (120 k-points) on 4 vCPUs (Intel Xeon).", "Our DFT code, r²SCAN single point with band energies (16 atoms, 30 k-points, bands at 56 k-points): 8 s on 16 vCPUs (AMD EPYC).", "Our DFT code, r²SCAN single point with band energies, 5 runs (16 atoms): from 12 s (30 k-points, bands at 15 k-points) to 23 s (30 k-points, bands at 29 k-points) on 4 vCPUs, summing to 89 s.", "Our DFT code, HSE06 single point with band energies (16 atoms, 64 k-points, bands at 4 k-points): 4.4 min on 16 vCPUs (AMD EPYC).", "Our DFT code, r²SCAN DFPT Γ-point phonons, permittivity and Born charges with their ground state (16 atoms, 80 k-points, further k-points of its own for the field's response): 1.9 min on 16 vCPUs (AMD EPYC).", "pydefect, finite-size charge corrections, 5 runs: 2 to 3 s each on 4 vCPUs (AMD EPYC), summing to 12 s.", "Its runs, timed or not, include those on the perfect crystal, and any on an element, but not those behind its hull of competing phases."]}}